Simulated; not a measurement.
{"formula": "Rb4Ce3MnS8", "space_group": "R-3m", "property": "band gap", "method": {"name": "HSE06, without phonons or spin–orbit coupling", "program": "dft", "known_error": "In our tests HSE06 left no gap in two magnets that are measured to have one of about 1 eV or more."}, "notes": ["The calculation keeps the crystal's symmetry, so it could miss a gap that needs orbitals or charges to order, or atoms to pair.", "The remaining notes are on the crystal's structure and ground state.", "r²SCAN leaves the 4f electron of trivalent Ce at the Fermi level, which can make an insulator a metal. A partly filled 4f shell has several states in r²SCAN, and a calculation can end in one that is up to 0.1 eV per atom above the lowest.", "Without a U, r²SCAN+rVV10 can turn an insulating sulfide or selenide with moments into a metal, as r²SCAN did GaV₄S₈ in our tests, though most such metals had no gap in HSE06 either.", "r²SCAN+rVV10 can give a metal moments that are too large, or that the real one lacks, and can choose the wrong order."], "caution": "The crystal's structure or ground state is in some doubt; see the notes after the results.", "structure": {"cell": {"a": 8.226, "c": 22.769}, "sites": [["Rb", "3a", 0, 0, 0], ["Rb", "9e", 0.5, 0, 0], ["Ce", "9d", 0.5, 0, 0.5], ["Mn", "3b", 0, 0, 0.5], ["S", "6c", 0, 0, 0.2335], ["S", "18h", 0.1628, 0.8372, 0.564]], "relaxed_in": "r²SCAN+rVV10", "starting_structure": "a calculated one from the Alexandria database"}, "values": {"band_gap_eV": 0.0}, "ground_state": {"method": "r²SCAN+rVV10", "program": "dft", "energy_above_hull_meV_per_atom": 34, "band_gap_eV": 0.0, "magnetic_order": "ferrimagnetic", "kind_of_order_is_decided_in_this_method": false}, "notes_on_the_results": {"notes": ["The bands touch, cross or nearly do, so any gap is under 0.05 eV.", "The band edges aren't followed once the gap has closed, so how far the bands overlap or have crossed is unknown.", "It isn't counted as a half-metal in HSE06: the minority spin has a gap of 2.58 eV, but the Fermi level lies at or beyond its lower edge.", "The remaining notes are on the crystal's structure and ground state.", "The magnetic order is undecided, since the lowest states are too close to rank with confidence.", "The ground state's Fermi level lies less than 0.1 eV above a gap of about 0.5 eV, with 2 electrons between them for every 16 atoms, and less than 0.1 eV below a gap of about 0.8 eV, with 1 hole between them for every 16 atoms."]}, "run_times": {"this_property": ["HSE06 single point with band energies, with its SCF unconverged (16 atoms, 50 k-points, bands at 8 k-points, spin-polarised): 2.6 h on 32 vCPUs (Intel Xeon).", "HSE06 single point with band energies, 2 runs (16 atoms, 50 k-points, bands at 8 k-points, spin-polarised): 27 min to 3.9 h each on 32 vCPUs (Intel Xeon).", "PBEsol+U single point, 2 runs (16 atoms, 9 k-points, spin-polarised): 28 s to 2.2 min each on 4 vCPUs (Intel Xeon).", "PBEsol+U search for the lowest filling of the orbitals (16 atoms, 9 k-points, spin-polarised, light settings): 1.8 min on 4 vCPUs (Intel Xeon).", "Together these used 224 vCPU-hours."]}}